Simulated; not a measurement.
{"formula": "Cu2Te3", "space_group": "C2/m", "property": "band gap", "method": {"name": "HSE06, without phonons or spin–orbit coupling, but for the values that name the coupling", "program": "dft", "known_error": "In our tests HSE06 closed several narrow gaps, of up to 0.3 eV, and an optical one of 0.75 eV. A zero can also be false where the real crystal has a lower symmetry."}, "notes": ["The calculation keeps the crystal's symmetry, so it could miss a gap that needs orbitals or charges to order, or atoms to pair."], "values": {"band_gap_eV": 0.0, "band_gap_with_spin_orbit_eV": 0.0}, "structure": {"cell": {"a": 7.321, "b": 3.924, "c": 16.099, "beta": 97.47}, "sites": [["Cu", "4i", 0.0519, 0, 0.1628], ["Cu", "4i", 0.1384, 0, 0.4696], ["Te", "4i", 0.2279, 0, 0.758], ["Te", "4i", 0.3113, 0, 0.0692], ["Te", "4i", 0.4181, 0, 0.396]], "relaxed_in": "r²SCAN+rVV10", "starting_structure": "a calculated one from the Alexandria database"}, "ground_state": {"method": "r²SCAN+rVV10", "program": "dft", "energy_above_hull_meV_per_atom": 54, "band_gap_eV": 0.0, "band_gap_with_spin_orbit_eV": 0.0, "magnetic_order": "none"}, "notes_on_the_results": {"notes": ["When HSE06 is made self-consistent with spin–orbit coupling, there is still no gap."]}, "run_times": {"this_property": ["HSE06 single point with band energies (10 atoms, 80 k-points, bands at 10 k-points): 5.3 min on 16 vCPUs (AMD EPYC).", "HSE06 single point (10 atoms, 80 k-points): 68 s on 16 vCPUs (AMD EPYC).", "r²SCAN+SOC single point with band energies (10 atoms, 120 k-points, with a search for the band edges over many further k-points): 26 s on 16 vCPUs (AMD EPYC).", "HSE06+SOC single point with band energies (10 atoms, 80 k-points, bands at 3 k-points): 18 min on 32 vCPUs (AMD EPYC).", "r²SCAN single point (10 atoms, 48 k-points): 10 s on 4 vCPUs (AMD EPYC).", "r²SCAN single point (10 atoms, 441 k-points): 21 s on 16 vCPUs (AMD EPYC).", "r²SCAN single point with band energies (10 atoms, 200 k-points, bands at 294 k-points): 22 s on 16 vCPUs (AMD EPYC).", "Together these used 12 vCPU-hours."]}}